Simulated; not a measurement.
{"formula": "GdAl3C3", "space_group": "P6_3/mmc", "property": "optical response and colour of a metal", "method": {"name": "r²SCAN", "program": "dft", "known_error": "In our tests on 21 metals, its reflectance near 633 nm missed the measured one by 4 percentage points in the median, but by 19 to 28 in copper, TiN and AuAl₂, and in an earlier test by 38 in VN."}, "notes": ["The spectrum is that of independent particles, without local fields or spin–orbit coupling. The free electrons' damping isn't calculated, but taken as 0.1 eV. The transitions between bands are smeared by 0.1 eV, and their lifetimes, which would smooth peaks and dips, are left out.", "A reflectance is a flat surface's at normal incidence, and the colour is that of its mirror reflection in daylight. They and ε are means over polarisations. The film is free-standing and has that mean ε, and the sunlight is AM1.5G. The sphere is far smaller than the wavelength, and a value for a range is a mean over photon energy.", "These are the figures of the magnetic order that is given, and can change much with that order. The plasma energy and colour can be far off if the moments are false. r²SCAN misplaces the f levels of Gd, so the transitions from or to them are unreliable.", "The remaining notes are on the crystal's structure and ground state.", "r²SCAN can choose the wrong magnetic order in a metal."], "caution": "Some of these results are doubtful; see the notes after them.", "values": {"unscreened_plasma_energy_of_free_electrons_eV": null, "polarisation_of_plasmon_and_onset": "none, as they are those of the mean ε", "lowest_plasmon_eV": null, "interband_onset_eV": 0.85, "reflectance_percent": {"450 nm": 30, "550 nm": 32, "633 nm": 32, "650 nm": 32}, "permittivity_at_633_nm": {"ε1": 11, "ε2": 5.7}, "interband_ε2": {"0.5 eV": 0.61, "0.75 eV": 0.48, "1 eV": 2.1, "1.25 eV": 3.7, "1.5 eV": 4.8, "2 eV": 5.8, "3 eV": 5.7, "5 eV": 6.9}, "colour_CIELAB": {"L*": 63, "a*": -1, "b*": 3, "C*": 3}, "sunlight_absorbed_by_an_opaque_piece_percent": 69, "daylight_through_a_10_nm_film_percent": 49, "width_of_hyperbolic_range_eV": 0.0, "absorption_of_a_small_sphere_in_water_um2_per_um3": {"400 to 700 nm": 8.3, "700 to 1350 nm": 2.3}, "mean_interband_ε2_from_800_to_2500_nm": 2.3}, "structure": {"cell": {"a": 3.433, "c": 17.386}, "sites": [["Gd", "2a", 0, 0, 0], ["Al", "2c", "1/3", "2/3", 0.25], ["Al", "4f", "1/3", "2/3", 0.635], ["C", "2d", "1/3", "2/3", 0.75], ["C", "4f", "1/3", "2/3", 0.0949]], "relaxed_in": "r²SCAN", "starting_structure": "a calculated one from the Materials Project"}, "ground_state": {"method": "r²SCAN", "program": "dft", "energy_above_hull_meV_per_atom": 0, "magnetic_order": "ferromagnetic", "kind_of_order_is_decided_in_this_method": false}, "notes_on_the_results": {"notes": ["In this method it is a semimetal, whose few free carriers depend on how the Fermi level is smeared. Their plasma energy comes out about 0.9 eV (0.8 across c and 0.9 along c), which is too rough to count as a value, and the plasmon gets none either.", "Up to 8 eV, the mean ε₂ of the transitions between bands has a local peak of 12 at 6.4 eV. It first reaches 1 at 0.85 eV.", "At 633 nm, depending on the polarisation, it reflects 31% across c and 35% along c, a contrast of 4 points.", "The absorption of a small sphere of it in water has no strong, clear peak between 0.5 and 5 eV, but rises to 20 μm² per μm³ by 5 eV. The sphere's plasmon needs ε₁ near −3.5 and a small ε₂.", "From 6.59 eV to 7.52 eV, ε₁ is negative for one polarisation and positive for another. But to count as hyperbolic it has to be larger in size than ε₂ in both, and no such range is 0.05 eV wide. Within that stretch it comes nearest at 6.94 eV, where ε is 3.6 + 11i across c and −3.9 + 12i along c.", "The remaining notes are on the crystal's structure and ground state.", "The magnetic order is undecided, since the lowest states are too close to rank with confidence."]}, "run_times": {"this_property": ["r²SCAN single point with independent-particle optics (14 atoms, 784 k-points, 81 empty bands, spin-polarised): 11 min on 16 vCPUs (AMD EPYC)."]}}